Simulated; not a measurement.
{"formula": "K3B5O8(OH)2", "space_group": "Fdd2", "property": "effective masses", "method": {"name": "r²SCAN without spin–orbit coupling or phonons, as the bare bands' conductivity masses, averaged over each edge's carriers at 300 K", "program": "The DFT code and BoltzTraP2 26.3.1", "known_error": "We have no test on bands as narrow as its holes', whose masses depend strongly on the functional, and whose real carriers often hop as small polarons, while in our tests the electrons' masses of 12 semiconductors were 8% off HSE06's."}, "notes": ["A carrier's mass is the harmonic mean over directions.", "The distance to the next band is the least at one k-point, among the states within 0.1 eV of the edge.", "Values are capped at 50 mₑ. A heavier mass is only rough, and the interpolation's noise can make it far too light.", "The remaining notes are on the crystal's structure and ground state.", "The gap in r²SCAN is typically 20 to 30% too narrow, by our tests."], "structure": {"cell": {"a": 13.794, "b": 19.326, "c": 7.618}, "sites": [["K", "8a", 0, 0, 0], ["K", "16b", 0.0138, 0.2185, 0.0233], ["H", "16b", 0.1055, 0.36, 0.3301], ["B", "8a", 0, 0, 0.4933], ["B", "16b", 0.0468, 0.3818, 0.0916], ["B", "16b", 0.0689, 0.1077, 0.3546], ["O", "16b", 0.0043, 0.1477, 0.4546], ["O", "16b", 0.0531, 0.4516, 0.1101], ["O", "16b", 0.0693, 0.0371, 0.3804], ["O", "16b", 0.0889, 0.3366, 0.2066], ["O", "16b", 0.123, 0.39, 0.4909]], "relaxed_in": "r²SCAN", "starting_structure": "a calculated one from the Open Quantum Materials Database"}, "values": {"electron_mass_mₑ": 0.59, "electron_masses_by_direction_mₑ": {"along a": 0.53, "along c": 0.57, "along b": 0.7}, "electron_density_of_states_mass_mₑ": 0.59, "effective_density_of_conduction_states_at_300_K_per_cm3": 1.1e+19, "conduction_bottom_at": "Γ", "distance_to_the_next_conduction_band_eV": 0.98, "hole_mass_mₑ": 11, "hole_masses_by_direction_mₑ": {"along c": 4.8, "along a": 21, "along b": "over 50"}, "hole_density_of_states_mass_mₑ": 22, "effective_density_of_valence_states_at_300_K_per_cm3": 2.6e+21, "valence_top_at": "Γ", "distance_to_the_next_valence_band_eV": 0.0}, "ground_state": {"method": "r²SCAN", "program": "dft", "energy_above_hull_meV_per_atom": 3, "magnetic_order": "none"}, "notes_on_the_results": {"notes": ["Holes, whose edge lies at Γ: 4.78 mₑ along c, 21.0 along a and 67 along b, with a harmonic mean of 11.0. Their density-of-states mass, with all bands and valleys, is 22.0 mₑ. At the edge's own wavevector, the next band lies 0.02 eV lower. Among the states within 0.1 eV of the edge, that vertical distance falls to zero."]}, "run_times": {"this_property": ["r²SCAN single point with band energies, 5 runs (40 atoms, 3×3×3 k-mesh): from 9 s (bands at 28 k-points) to 2.6 min (bands at 320 k-points) on 16 vCPUs, summing to 8.1 min.", "r²SCAN single point with band energies (40 atoms, 3×3×3 k-mesh, bands at 1 k-point): 44 s on 4 vCPUs (Intel Xeon).", "BoltzTraP2, band interpolation and Boltzmann transport (40 atoms, 8 bands, 421 irreducible k-points): 4 s on 4 vCPUs (Intel Xeon).", "Together these used 2.2 vCPU-hours."]}}